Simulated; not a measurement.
{"formula": "PtGeS3", "space_group": "C2/m", "property": "lattice thermal conductivity", "of": {"temperature_K": 300}, "method": {"name": "the phonons' Boltzmann equation with three-phonon, four-phonon and isotope scattering, and wave-like tunnelling between branches, on forces from r²SCAN+rVV10", "program": "The DFT code, phono3py 4.13 and FourPhonon 1.3, with our own scripts for the force constants", "known_error": "In our test of r²SCAN+rVV10 near 300 K on 14 crystals of layers or chains, and none of molecules, it was typically a factor of 1.4 from the measured value, and mostly too high."}, "notes": ["The conductivity is a mean over directions, for the perfect lattice as it is at 0 K, whether or not that survives to this temperature.", "The force constants were fitted to the forces in 142 randomly displaced supercells, with Born charges found by perturbation theory with r²SCAN.", "Across weak bonds the value is the least sure: in three layered crystals, other random supercells moved it by 11 to 24%, and the ratio of the best direction to the worst by up to 37%.", "The strongest bonds set the cubic forces' share, which says little of a loosely held atom.", "The carriers' medians are weighted by the heat that each mode carries, and that of the free path needn't be the product of the other two. These medians follow whichever modes still carry the heat, so more scattering can raise them.", "The carriers' speed along a direction is only its part that way, and the figures that name no direction are of the mean.", "Branches are counted from the lowest at each wavevector.", "The phonons' mesh has 1,190 wavevectors, and a listed mode's share of the heat is that of all its equivalent wavevectors together. The modes nearest Γ also stand for the longer waves that the mesh misses, so their shares, and those of the lowest frequencies, depend on the mesh.", "The grains' walls are taken to scatter every phonon. The values by axis within one grain include tunnelling.", "The crystal is taken as perfectly ordered, and any mixing of its elements on one kind of site, as in a solid solution, would usually lower the conductivity, and greatly if their masses differ widely.", "Wavevectors q are in the reciprocal axes of the conventional cell.", "The values leave out spin–orbit coupling.", "The remaining notes are on the crystal's structure and ground state.", "The gap in r²SCAN+rVV10 is typically 20 to 30% too narrow, by our tests."], "values": {"conductivity_W_per_m_K": 20, "conductivity_by_axis_W_per_m_K": {"a": 1.6, "b": 55, "c": 1.9}, "principal_conductivities_W_per_m_K": [1.6, 2.0, 55], "isotopically_pure_conductivity_W_per_m_K": 21, "conductivity_in_100_nm_grains_W_per_m_K": 10, "conductivity_by_axis_within_one_100_nm_grain_W_per_m_K": {"a": 0.95, "b": 29, "c": 1.2}, "frequency_below_which_heat_is_carried_in_100_nm_grains_cm-1": {"50%": 79, "90%": 157}, "percent_of_heat_by_the_lowest_three_branches_in_100_nm_grains": 38, "lattice_thermal_diffusivity_mm2_per_s": 12, "isochoric_heat_capacity_MJ_per_m3_K": 1.68, "heat_carriers": {"median_free_path_nm": 90, "median_speed_km_per_s": 2.8, "median_lifetime_ps": 27, "percent_of_heat_capacity_that_carries_half_the_heat": 3.7}, "heat_carriers_along_the_best_direction": {"median_speed_km_per_s": 2.9, "median_lifetime_ps": 26, "percent_of_heat_capacity_that_carries_half_the_heat": 3.3}, "heat_carriers_along_the_worst_direction": {"median_speed_km_per_s": 0.91, "median_lifetime_ps": 30, "percent_of_heat_capacity_that_carries_half_the_heat": 0.47}, "frequency_below_which_heat_is_carried_cm-1": {"50%": 65, "90%": 138}, "percent_of_heat_by_frequency_cm-1": {"0 to 40": 27, "40 to 60": 13, "60 to 80": 20, "80 to 100": 16, "100 to 120": 12, "120 to 140": 3, "140 to 160": 4, "over 160": 4}, "percent_of_heat_by_branch": {"1": 9, "2": 19, "3": 20, "4": 8, "5": 8, "6": 8, "7 to 30": 27}, "modes_that_carry_the_most_heat": [{"branch": 3, "at": "q = (1/5, 1/17, 0)", "equivalent_wavevectors": 4, "frequency_cm-1": 32, "speed_km_per_s": 5.3, "lifetime_ps": 96, "percent_of_heat": 1.8}, {"branch": 3, "at": "q = (0, 1/17, 0)", "equivalent_wavevectors": 2, "frequency_cm-1": 32, "speed_km_per_s": 5.4, "lifetime_ps": 120, "percent_of_heat": 1.5}, {"branch": 3, "at": "q = (1/5, 1/17, −1/7)", "equivalent_wavevectors": 4, "frequency_cm-1": 33, "speed_km_per_s": 5.2, "lifetime_ps": 82, "percent_of_heat": 1.4}, {"branch": 3, "at": "q = (0, 1/17, 1/7)", "equivalent_wavevectors": 4, "frequency_cm-1": 33, "speed_km_per_s": 5.0, "lifetime_ps": 67, "percent_of_heat": 1.1}, {"branch": 3, "at": "q = (2/5, 1/17, −1/7)", "equivalent_wavevectors": 4, "frequency_cm-1": 33, "speed_km_per_s": 4.9, "lifetime_ps": 70, "percent_of_heat": 0.9}, {"branch": 3, "at": "q = (2/5, 1/17, 0)", "equivalent_wavevectors": 4, "frequency_cm-1": 33, "speed_km_per_s": 4.9, "lifetime_ps": 63, "percent_of_heat": 0.8}, {"branch": 3, "at": "q = (1/5, 1/17, 1/7)", "equivalent_wavevectors": 4, "frequency_cm-1": 34, "speed_km_per_s": 4.7, "lifetime_ps": 51, "percent_of_heat": 0.6}, {"branch": 2, "at": "q = (4/5, 1/17, 0)", "equivalent_wavevectors": 4, "frequency_cm-1": 34, "speed_km_per_s": 4.4, "lifetime_ps": 54, "percent_of_heat": 0.5}], "heat_capacity_weighted_anharmonic_linewidth_percent_of_frequency": 0.56, "cubic_forces_at_classical_thermal_displacements_percent_of_harmonic": 15, "four_phonon_percent_of_heat_carrying_phonons_scattering": 11, "tunnelling_percent_of_conductivity": 0}, "structure": {"cell": {"a": 14.324, "b": 3.479, "c": 9.167, "beta": 109.06}, "sites": [["Pt", "4i", 0.1182, 0, 0.4786], ["Ge", "4i", 0.4184, 0, 0.1928], ["S", "4i", 0.1265, 0, 0.9674], ["S", "4i", 0.3242, 0, 0.3469], ["S", "4i", 0.4164, 0, 0.6994]], "relaxed_in": "r²SCAN+rVV10", "starting_structure": "a calculated one from the Alexandria database"}, "ground_state": {"method": "r²SCAN+rVV10", "program": "dft", "energy_above_hull_meV_per_atom": 52, "magnetic_order": "none"}, "notes_on_the_results": {"notes": ["The direction of the lowest principal value lies 6° from a.", "The conductivity would be 19% higher without four-phonon scattering, and 21% lower in the relaxation-time approximation.", "Our own correction for the longest sound waves, which phono3py's mesh samples poorly, gives 4% of the conductivity.", "By the fitted force constants, the lowest optical mode at Γ is 45 cm⁻¹, with 63% of its kinetic energy on Pt and 28% on S; and the lowest mode of the waves that double the cell, at the zone-boundary point q = (1, 0, 0), is 17 cm⁻¹, moving the atoms mostly along b, with 56% of its kinetic energy on Pt, 26% on S and 18% on Ge. Under 40 cm⁻¹ the fit can be off by tens of cm⁻¹, and can hide a weak instability. A mode can be low because its atoms are heavy, so these shares needn't show which atom is held most loosely.", "A separate calculation of its harmonic spectrum, by frozen waves, found no imaginary mode at its own wavevectors."]}, "run_times": {"this_property": ["Drawing of randomly displaced supercells: 1 s on 4 vCPUs (AMD EPYC).", "r²SCAN+rVV10 single point, 128 runs: from 6 s (40 atoms, 10 k-points) to 35 s (50 atoms, 24 k-points) on 16 vCPUs, summing to 24 min.", "r²SCAN+rVV10 single point, 18 runs (30 atoms, 2×2×2 k-mesh): 15 to 17 s each on 4 vCPUs (AMD EPYC), summing to 4.8 min.", "r²SCAN DFPT permittivity and Born charges with their ground state (10 atoms, 108 k-points, further k-points of its own for the field's response): 37 s on 16 vCPUs (Intel Xeon).", "phono3py and FourPhonon, phonon Boltzmann transport with three-phonon scattering and randomly sampled four-phonon processes, after a fit of force constants to given forces (10 atoms, 1,190 three-phonon q-points): 15 min on 16 vCPUs (AMD EPYC).", "Together these used 11 vCPU-hours."]}}